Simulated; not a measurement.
{"formula": "Cs4YAc3O8", "space_group": "R-3m", "property": "orbital make-up of the electronic states", "method": {"name": "r²SCAN, with Löwdin's projections of the states", "program": "our DFT code", "known_error": "In our tests on 61 crystals, our DFT code and VASP agreed within 0.05 eV on a centre and 1 point on a share nine times in ten, but another choice of orbitals often changes a share by 10 to 60% of itself, and typically moves a centre by 0.1 eV, or by 0.3 for an early metal's d and 0.7 for a metal's p."}, "notes": ["Our DFT code projects the states on free atoms' orbitals, made orthogonal by Löwdin's method, and our own script averages over energy, so counts and shares are approximate.", "A shell's centre is the mean energy of the middle 80% of its filled states, over all its element's atoms, and its marks are the means around their 10% and 90% points. Its count includes its share of the bonds, so a formally empty shell has one too.", "What a shell has below the lowest energy that is counted, as in the 2s bands of N, O and F, is left out, so its count can be short.", "Energies are from the valence-band top, and states are counted down to −12 eV, or −17 for Cs 5p. A shell may have gaps between its marks, so its centre is a mean and needn't be a level. Weight in a distant band can pull a mark far out, and the centre too.", "The shares of the highest filled and the lowest empty state are means over any states that are degenerate with them. Those within 0.3 eV can differ, since a flatter band nearby can outweigh that state.", "The empty d shell of Cs isn't projected on, so the other atoms' shares take in part of that weight.", "The d shells of Y and Ac are wide enough to take in part of the neighbours' states, so their weight in the filled states can be too high.", "The f shell of Ac is empty in the free atom, so its count is mixed in from other states, and its weight in the filled states depends much on the projection.", "These states are calculated without spin–orbit coupling, which would split Cs 5p.", "The remaining notes are on the crystal's structure and ground state.", "The gap in r²SCAN is typically 20 to 30% too narrow, by our tests.", "With spin–orbit coupling a gap in r²SCAN is usually too narrow, so it needn't be nearer the real one than the gap without."], "caution": "Some of these results are doubtful; see the notes after them.", "structure": {"cell": {"a": 7.614, "c": 20.787}, "sites": [["Cs", "3a", 0, 0, 0], ["Cs", "9e", 0.5, 0, 0], ["Y", "3b", 0, 0, 0.5], ["Ac", "9d", 0.5, 0, 0.5], ["O", "6c", 0, 0, 0.2255], ["O", "18h", 0.1567, 0.8433, 0.5569]], "relaxed_in": "r²SCAN", "starting_structure": "a calculated one from the Alexandria database"}, "values": {"filled_shells": {"Cs 5p": {"electrons_per_atom": 5.9, "centre_eV": -8.29, "lower_mark_eV": -9.3, "upper_mark_eV": -7.6}, "Y 4d": {"electrons_per_atom": 1.2, "centre_eV": -1.52, "lower_mark_eV": -2.9, "upper_mark_eV": -0.6}, "Ac 6d": {"electrons_per_atom": 1.2, "centre_eV": -1.66, "lower_mark_eV": -4.4, "upper_mark_eV": -0.7}, "Ac 5f": {"electrons_per_atom": 0.5, "centre_eV": -1.16, "lower_mark_eV": -5.5, "upper_mark_eV": -0.4}, "O 2p": {"electrons_per_atom": 4.9, "centre_eV": -1.16, "lower_mark_eV": -2.0, "upper_mark_eV": -0.4}}, "shares_within_0.3_eV_of_the_valence_band_top_percent": {"O 2p": 87, "Ac 5f": 2, "Ac 6d": 1, "Y 4d": 1, "the rest": 8}, "shares_within_0.3_eV_of_the_conduction_band_bottom_percent": {"Ac 6d": 35, "O 2p": 3, "Y 4d": 2, "Ac 5f": 1, "the rest": 58}, "shares_of_the_highest_filled_state_percent": {"O 2p": 89, "Ac 5f": 1, "the rest": 9}, "shares_of_the_lowest_empty_state_percent": {"Ac 6d": 39, "O 2p": 3, "Y 4d": 2, "the rest": 56}}, "ground_state": {"method": "r²SCAN", "program": "our DFT code", "energy_above_hull_meV_per_atom": 27, "magnetic_order": "none"}, "notes_on_the_results": {"notes": ["The highest energy at which Cs 5p holds most of the states is −7.36 eV, and the next band begins 4.75 eV above that.", "The rest of the states lies in shells that aren't named, such as most elements' outer s, or in no orbital, as between the atoms. At the conduction-band bottom it is so large that the named shells are a poor description. Most metals' empty p shells aren't projected on, so their neighbours' counts and shares take in part of that weight."]}, "run_times": {"this_property": ["Our DFT code, r²SCAN single point with density of states (16 atoms, 4×4×4 k-mesh, 9×9×9 k-mesh for the density of states): 46 s on 16 vCPUs (Intel Xeon)."]}}